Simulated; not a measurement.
{"formula": "Pd3PtS4", "space_group": "P4_2/m", "property": "Seebeck coefficient against doping and temperature", "of": {"carriers": "electrons"}, "method": {"name": "Boltzmann equation at a constant relaxation time, on HSE06's bands with spin–orbit coupling, as our own script fitted them to its levels and r²SCAN's", "program": "The DFT code and BoltzTraP2 26.3.1", "known_error": "In our tests on five undoped semimetals at 300 K, it had the wrong sign in two, and missed the measured coefficients by 8 to 79 μV/K, while it gave another, Fe₂VAl, a false gap of about 1 eV. In later tests with the DFT code on ScAs and WSi₂, whose bands overlap by over 1 eV, it had the right signs, and missed their small coefficients by up to 7 μV/K. In our tests on 16 doped crystals with gaps under 1 eV in r²SCAN, it missed 66 measured coefficients by 20 μV/K in the median, and nine in ten by under 70."}, "notes": ["BoltzTraP2 interpolated the bands from 290 k-points that symmetry leaves distinct, and misses further points near the edges by about 1 meV.", "Each mass is that of one parabolic band with as many electrons and the same conductivity or Seebeck coefficient. Those are of the electrons alone, and count the undoped crystal's own among them.", "The values without an axis are for grains of all orientations side by side.", "While one sign of carrier conducts, the coefficient depends on how the relaxation time changes with energy, and not on its length. The second set of values has scattering in proportion to the density of states, which in doped crystals missed measurements by more, nearly always falling short, and sometimes had the wrong sign.", "Doping only moves the Fermi level in the static crystal's bands, which is crude at 10²¹ per cm³. Phonon drag and polarons are left out, and whether the crystal can be so doped or so heated isn't calculated.", "The remaining notes are on the crystal's structure and ground state.", "The ground state's two gaps alone don't show whether spin–orbit coupling has inverted the bands.", "With spin–orbit coupling a gap in r²SCAN is usually too narrow, unless the bands are inverted, so it needn't be nearer the real one than the gap without."], "caution": "Some of these results are doubtful; see the notes after them.", "values": {"net_doping_per_cm3": [1e+18, 1e+19, 1e+20, 1e+21], "seebeck_coefficient_microvolt_per_K": {"300 K": [-441, -247, -84, -46], "600 K": [-527, -335, -158, -79], "900 K": [-262, -390, -222, -105]}, "seebeck_coefficient_with_scattering_by_density_of_states_microvolt_per_K": {"300 K": [-400, -209, -58, 10], "600 K": [-480, -284, -104, 0], "900 K": [-408, -326, -141, -13]}, "seebeck_coefficient_by_axis_microvolt_per_K": {"a": {"300 K": [-440, -246, -83, -43], "600 K": [-527, -331, -152, -74], "900 K": [-511, -394, -213, -99]}, "c": {"300 K": [-446, -251, -91, -52], "600 K": [-526, -351, -178, -90], "900 K": [134, -376, -253, -119]}}, "conductivity_over_relaxation_time_1e18_per_ohm_m_s": {"300 K": [0.046, 0.46, 4.6, 42], "600 K": [0.046, 0.46, 4.5, 40], "900 K": [0.12, 0.46, 4.3, 37]}, "conductivity_over_relaxation_time_by_axis_1e18_per_ohm_m_s": {"a": {"300 K": [0.056, 0.56, 5.5, 43], "600 K": [0.055, 0.55, 5.3, 41], "900 K": [0.11, 0.52, 5.0, 38]}, "c": {"300 K": [0.026, 0.26, 2.7, 41], "600 K": [0.028, 0.28, 2.9, 38], "900 K": [0.13, 0.32, 3.1, 35]}}, "undoped_seebeck_coefficient_microvolt_per_K": {"600 K": -140, "900 K": -120}, "undoped_seebeck_coefficient_with_scattering_by_density_of_states_microvolt_per_K": {"600 K": -587, "900 K": -386}, "undoped_seebeck_coefficient_by_axis_microvolt_per_K": {"a": {"600 K": -697, "900 K": -520}, "c": {"600 K": 471, "900 K": 306}}, "undoped_conductivity_over_relaxation_time_1e18_per_ohm_m_s": {"600 K": 0.0049, "900 K": 0.1}, "undoped_conductivity_over_relaxation_time_by_axis_1e18_per_ohm_m_s": {"a": {"600 K": 0.0038, "900 K": 0.078}, "c": {"600 K": 0.007, "900 K": 0.15}}, "undoped_carriers_of_each_sign_per_cm3": {"600 K": 6.7e+16, "900 K": 1.5e+18}, "fermi_level_above_the_conduction_band_bottom_eV": {"300 K": [-0.07, 0.0, 0.11, 0.42], "600 K": [-0.19, -0.07, 0.09, 0.4], "900 K": [-0.28, -0.15, 0.05, 0.37]}, "conductivity_mass_in_electron_masses": {"300 K": [0.62, 0.61, 0.62, 0.67], "600 K": [0.62, 0.62, 0.63, 0.71], "900 K": [0.64, 0.64, 0.65, 0.76]}, "seebeck_mass_in_electron_masses": {"300 K": [0.67, 0.66, 0.64, 1.5], "600 K": [0.67, 0.67, 0.71, 1.4], "900 K": [0.77, 0.78, 0.84, 1.3]}, "highest_power_factor_over_relaxation_time_1e10_W_per_m_K2_s": {"300 K": 8.9, "600 K": 25, "900 K": 41}, "doping_at_that_power_factor_per_cm3": {"300 K": 1e+21, "600 K": 1e+21, "900 K": 9e+20}, "seebeck_coefficient_at_that_power_factor_microvolt_per_K": {"300 K": -46, "600 K": -79, "900 K": -109}, "with_a_coefficient_of_at_least_100_microvolt_per_K": {"highest_power_factor_over_relaxation_time_1e10_W_per_m_K2_s": {"300 K": 3.6, "600 K": 18}, "doping_at_that_power_factor_per_cm3": {"300 K": 4e+19, "600 K": 4e+20}, "seebeck_coefficient_at_that_power_factor_microvolt_per_K": {"300 K": -138, "600 K": -101}}, "gap_of_these_bands_eV": 0.76}, "structure": {"cell": {"a": 6.455, "c": 6.647}, "sites": [["Pd", "2c", 0, 0.5, 0], ["Pd", "4j", 0.47, 0.2549, 0], ["Pt", "2e", 0, 0, 0.25], ["S", "8k", 0.1925, 0.3057, 0.2285]], "relaxed_in": "r²SCAN", "starting_structure": "a calculated one, made by putting other elements into a structure from the Materials Project or the Crystallography Open Database and relaxing it with the learned potential PET-OMat"}, "ground_state": {"method": "r²SCAN", "program": "dft", "energy_above_hull_meV_per_atom": 4, "magnetic_order": "none"}, "notes_on_the_results": {"notes": ["The bands are r²SCAN's, corrected by a fit to HSE06's own levels at 48 k-points. Near the edges the fit misses a point that is left out of it by about 8 meV, on average.", "The bands have a gap of 0.76 eV, against a gap of 0.07 eV in r²SCAN with spin–orbit coupling.", "Within 0.3 eV of their bottom, the conduction bands have minima at Γ (one valley) and at a point near k = (0.5, 0.5, 0.27) (2 valleys, 0.26 eV higher). Here k is in the reciprocal axes of the conventional cell. Valleys with a barrier of under 15 meV between them count as one.", "The undoped crystal's own electrons and holes change the coefficient by 10 μV/K or more up to 10¹⁹ per cm³ at 900 K, and the second set's often at heavier doping and lower temperature too. Those values hang on the gap, and on giving electrons and holes the same relaxation time.", "The undoped values hang on the gap, and the coefficient above all on the assumption that electrons and holes have the same relaxation time. At 600 K they hold only for a perfect crystal, since a real one's defects can outnumber so few carriers. At 300 K the gap is too wide for the sums to give them.", "The highest power factor is sought among the dopings of 10¹⁷ to 10²¹ per cm³ that give the coefficient the carriers' own sign, and leave the Fermi level within 0.5 eV of the gap. At 300 and 600 K it is still rising at one of those limits. At 300 and 600 K its coefficient is under 100 μV/K in size, so the carriers' own conduction of heat would leave a poor thermoelectric.", "The remaining notes are on the crystal's structure and ground state.", "In r²SCAN, a gap as narrow as this crystal's is often half the real one, or less."]}, "run_times": {"this_property": ["r²SCAN+SOC single point with band energies, 8 runs (16 atoms, 96 k-points): from 22 s (bands at 6 k-points) to 96 s (bands at 71 k-points) on 16 vCPUs, summing to 5.5 min.", "Gaussian-process model of a hybrid's correction to the bands, 4 runs: 2 s each on 4 vCPUs (Intel Xeon), summing to 8 s.", "HSE06+SOC single point with band energies, 7 runs (16 atoms, 3×3×3 k-mesh, bands at 6 k-points, light settings): 84 s to 2.2 min each on 32 vCPUs (Intel Xeon), summing to 13 min.", "BoltzTraP2, band interpolation and Boltzmann transport (16 atoms, 14 bands, 290 irreducible k-points): 4 s on 4 vCPUs (Intel Xeon).", "BoltzTraP2, band interpolation and search for valleys (16 atoms, 14 bands, 290 irreducible k-points): 2 s on 4 vCPUs (Intel Xeon).", "Together these used 8.2 vCPU-hours."]}}